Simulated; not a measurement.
{"formula": "SrAg2Ga2", "space_group": "I4/mmm", "property": "optical response and colour of a metal", "method": {"name": "r²SCAN", "program": "dft", "known_error": "In our tests on 21 metals, its reflectance near 633 nm missed the measured one by 4 percentage points in the median, but by 19 to 28 in copper, TiN and AuAl₂, and in an earlier test by 38 in VN."}, "notes": ["The spectrum is that of independent particles, without local fields or spin–orbit coupling. The free electrons' damping isn't calculated, but taken as 0.1 eV. The transitions between bands are smeared by 0.1 eV, and their lifetimes, which would smooth peaks and dips, are left out.", "A reflectance is a flat surface's at normal incidence, and the colour is that of its mirror reflection in daylight. They and ε are means over polarisations. The film is free-standing and has that mean ε, and the sunlight is AM1.5G. The sphere is far smaller than the wavelength, and a value for a range is a mean over photon energy.", "r²SCAN puts the filled d bands of Ag too high, so any transitions from them begin too low, in a true metal by some tenths of an eV.", "The lowest plasmon is taken as the first energy at which ε₁ rises through zero with an ε₂ under 2, or under 5 if that zero is sharp. The strongest peak of energy loss can lie far higher. Over 8 eV ε₁ often grazes zero, so the plasmon can be many eV wide, and another zero could have counted. Its energy hasn't been tested against measurement.", "The remaining notes are on the crystal's structure and ground state.", "Another structure of this formula, one from OQMD in space group I4/mmm too but with its atoms arranged differently, lies 73 meV per atom below the crystal."], "structure": {"cell": {"a": 4.44, "c": 11.263}, "sites": [["Sr", "2a", 0, 0, 0], ["Ag", "4e", 0, 0, 0.3764], ["Ga", "4d", 0, 0.5, 0.25]], "relaxed_in": "r²SCAN", "starting_structure": "a calculated one from the Open Quantum Materials Database"}, "values": {"unscreened_plasma_energy_of_free_electrons_eV": 6.33, "least_unscreened_plasma_energy_over_polarisations_eV": 4.62, "polarisation_of_plasmon_and_onset": "across c", "lowest_plasmon_eV": 10.69, "interband_onset_eV": null, "reflectance_percent": {"450 nm": 72, "550 nm": 79, "633 nm": 80, "650 nm": 80}, "permittivity_at_633_nm": {"ε1": -18, "ε2": 11}, "interband_ε2": {"0.5 eV": 40, "0.75 eV": 38, "1 eV": 33, "1.25 eV": 30, "1.5 eV": 25, "2 eV": 10, "3 eV": 2.9, "5 eV": 4.0}, "plasmonic_quality_−ε1/ε2_at_633_nm": 1.5, "colour_CIELAB": {"L*": 91, "a*": -2, "b*": 5, "C*": 6}, "sunlight_absorbed_by_an_opaque_piece_percent": 24, "daylight_through_a_10_nm_film_percent": 36, "width_of_hyperbolic_range_eV": 0.0, "absorption_of_a_small_sphere_in_water_um2_per_um3": {"400 to 700 nm": 26, "700 to 1350 nm": 3.0}, "mean_interband_ε2_from_800_to_2500_nm": 33}, "ground_state": {"method": "r²SCAN", "program": "dft", "energy_above_hull_meV_per_atom": 96, "magnetic_order": "none"}, "notes_on_the_results": {"notes": ["The free electrons' plasma energy is 6.33 eV (7.0 across c and 4.6 along c). The plasmon is given for light polarised across c, where the crystal conducts best. With the transitions between bands, the lowest plasmon lies at 10.69 eV, where that polarisation's ε₁ rises through zero and ε₂, with the free electrons' part, is 1.0.", "Up to 8 eV, the mean ε₂ of the transitions between bands has a local peak of 6.4 at 4.1 eV. For light polarised across c, the ε₂ of the transitions between bands is already over 1 at 0.3 eV, the lowest energy that is looked at, so no onset is given. A clear window, in which it stays under 1 just above the plasmon, is looked for only where the plasmon lies under 5 eV.", "At 633 nm, by axis, ε is −21 + 8.2i across c and −11 + 18i along c. Depending on the polarisation, it reflects 86% across c and 67% along c, a contrast of 20 points by the unrounded values.", "Between 0.5 and 5 eV, a small sphere of it in water absorbs with its most prominent peak at 3.44 eV, where its cross-section for each volume is 88 μm² per μm³ and ε is −3.2 + 3.2i for the polarisation that absorbs most. The sphere's plasmon needs ε₁ near −3.5 and a small ε₂.", "From 3.05 eV to 4.05 eV, ε₁ is negative for one polarisation and positive for another, and that is the widest of several such stretches. But to count as hyperbolic it has to be larger in size than ε₂ in both, and no such range is 0.05 eV wide. Within that stretch it comes nearest at 3.52 eV, where ε is −2.7 + 3.2i across c and 3.5 + 6.4i along c."]}, "run_times": {"this_property": ["r²SCAN single point with independent-particle optics (5 atoms, 512 k-points, 76 bands, k·p interpolation between the k-points): 70 s on 4 vCPUs (Intel Xeon)."]}}